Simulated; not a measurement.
{"formula": "AgBi2SbO6", "space_group": "R3", "property": "second-order optical susceptibility", "method": {"name": "r²SCAN perturbation theory to third order, for the electrons at low frequency with the ions held", "program": "The DFT code, with our own scripts for the figures over directions", "known_error": "In our tests on 17 crystals with gaps over 1.5 eV in r²SCAN, a main entry was typically 15% from the one measured with infrared light and at worst 3 times it, in NaNO₂, and small entries were far rougher."}, "notes": ["The response has local fields but no excitons, and keeps r²SCAN's own gap, which is about 3.1 eV on its k-mesh, though a mesh can miss the band edges.", "d is half of χ⁽²⁾, in Voigt's notation with x along a and z along c. Symmetry, and Kleinman's at low frequency, gives the entries that aren't listed, and all change sign in the inverted crystal.", "A powder's d is Kurtz and Perry's root mean square over orientations, which ignores phase matching. The largest d is a size, without its sign.", "Where a cation has a lone pair, as Pb, Bi and Sn can, r²SCAN can greatly overstate the polar distortion, as it did in PbTiO₃ and Sn₂P₂S₆.", "The tests that give the known error had no compound of Bi.", "The values leave out spin–orbit coupling.", "The remaining notes are on the crystal's structure and ground state.", "r²SCAN puts Cu's and Ag's filled d levels too high, so such a compound's gap is typically 0.8 to 1.5 eV too narrow, and can close.", "With spin–orbit coupling a gap in r²SCAN is usually too narrow, so it needn't be nearer the real one than the gap without."], "caution": "The crystal's structure or ground state is in some doubt; see the notes after the results.", "structure": {"cell": {"a": 5.919, "c": 14.529}, "sites": [["Ag", "3a", 0, 0, 0], ["Bi", "3a", 0, 0, 0.2413], ["Bi", "3a", 0, 0, 0.7535], ["Sb", "3a", 0, 0, 0.4536], ["O", "9b", -0.003, 0.7442, 0.3583], ["O", "9b", 0.0143, 0.4111, 0.1855]], "relaxed_in": "r²SCAN", "starting_structure": "a calculated one from the Alexandria database"}, "values": {"powder_d_pm_per_V": 6.52, "largest_d_with_pump_and_harmonic_polarised_alike_pm_per_V": 9.59, "light_polarised_for_that_d": "at θ = 62° from z and φ = −33° from x", "d_pm_per_V": {"d22": -5.39, "d31": -5.15, "d33": -1.82, "d11": 0.75}, "refractive_indices_for_light_polarised": {"across c": 2.376, "along c": 2.291}, "miller_ratio_pm_per_V": 0.071}, "ground_state": {"method": "r²SCAN", "program": "dft", "energy_above_hull_meV_per_atom": 71, "magnetic_order": "none"}, "notes_on_the_results": {"notes": ["Miller's ratio is the powder's d over the cube of the mean linear susceptibility. The run bounds its own numerical error at 0.05 pm/V in an entry of d.", "The remaining notes are on the crystal's structure and ground state.", "In a separate calculation of its elastic constants at 0 K, a strain lowered the structure's energy, so it came out mechanically unstable. These values are for it undistorted."]}, "run_times": {"this_property": ["r²SCAN DFPT Raman tensors and χ⁽²⁾ with their ground state (10 atoms, 3×3×3 k-mesh, 5×5×5 k-mesh for the density and further k-points of its own for the field's response): 41 s on 16 vCPUs (Intel Xeon)."]}}